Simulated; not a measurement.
{"formula": "C9H8N4O2S", "space_group": "P-1", "property": "orbital make-up of the electronic states", "method": {"name": "r²SCAN+rVV10, with Löwdin's projections of the states", "program": "our DFT code", "known_error": "In our tests on 61 crystals, our DFT code and VASP agreed within 0.05 eV on a centre and 1 point on a share nine times in ten, but another choice of orbitals often changes a share by 10 to 60% of itself, and typically moves a centre by 0.1 eV, or by 0.3 for an early metal's d and 0.7 for a metal's p."}, "notes": ["Our DFT code projects the states on free atoms' orbitals, made orthogonal by Löwdin's method, and our own script averages over energy, so counts and shares are approximate.", "A shell's centre is the mean energy of the middle 80% of its filled states, over all its element's atoms, and its marks are the means around their 10% and 90% points. Its count includes its share of the bonds, so a formally empty shell has one too.", "What a shell has below the lowest energy that is counted, as in the 2s bands of N, O and F, is left out, so its count can be short.", "Energies are from the valence-band top, and states are counted down to −12 eV. A shell may have gaps between its marks, so its centre is a mean and needn't be a level. Weight in a distant band can pull a mark far out, and the centre too.", "The shares of the highest filled and the lowest empty state are means over any states that are degenerate with them. Those within 0.3 eV can differ, since a flatter band nearby can outweigh that state.", "The rest of the states lies in shells that aren't named, such as most elements' outer s, or in no orbital, as between the atoms."], "caution": "The crystal's structure or ground state is in some doubt; see the notes after the results.", "structure": {"cell": {"a": 4.974, "b": 5.54, "c": 17.589, "alpha": 81, "beta": 85.32, "gamma": 79.02}, "sites": [["C", "2i", 0.065, 0.0443, 0.2169], ["C", "2i", 0.0841, 0.205, 0.1483], ["C", "2i", 0.0568, 0.8045, 0.9158], ["C", "2i", 0.1037, 0.1317, 0.778], ["C", "2i", 0.138, 0.3029, 0.7036], ["C", "2i", 0.2225, 0.982, 0.9102], ["C", "2i", 0.2473, 0.1432, 0.842], ["C", "2i", 0.3297, 0.0825, 0.4249], ["C", "2i", 0.3561, 0.1857, 0.65], ["H", "2i", 0.0573, 0.6451, 0.3246], ["H", "2i", 0.0389, 0.6767, 0.9682], ["H", "2i", 0.0267, 0.2301, 0.4991], ["H", "2i", 0.1822, 0.0575, 0.2649], ["H", "2i", 0.198, 0.4724, 0.7152], ["H", "2i", 0.253, 0.428, 0.4535], ["H", "2i", 0.3344, -0.0066, 0.9595], ["H", "2i", 0.379, 0.2804, 0.8383], ["O", "2i", 0.2926, 0.5203, 0.0816], ["O", "2i", 0.3712, 0.4047, 0.2023], ["N", "2i", 0.1828, 0.2662, 0.4596], ["N", "2i", 0.2613, 0.3895, 0.1436], ["N", "2i", 0.2717, 0.8568, 0.4305], ["N", "2i", 0.4523, 0.707, 0.3873], ["S", "2i", 0.38, 0.8795, 0.6346]], "relaxed_in": "r²SCAN+rVV10", "starting_structure": "a measured one from the Crystallography Open Database"}, "values": {"filled_shells": {"C 2p": {"electrons_per_atom": 2.6, "centre_eV": -5.22, "lower_mark_eV": -9.4, "upper_mark_eV": -1.6}, "H 1s": {"electrons_per_atom": 0.6, "centre_eV": -6.3, "lower_mark_eV": -9.8, "upper_mark_eV": -3.6}, "O 2p": {"electrons_per_atom": 4.3, "centre_eV": -4.11, "lower_mark_eV": -8.9, "upper_mark_eV": -1.9}, "N 2p": {"electrons_per_atom": 3.2, "centre_eV": -5.26, "lower_mark_eV": -9.8, "upper_mark_eV": -0.7}, "S 3p": {"electrons_per_atom": 3.9, "centre_eV": -3.59, "lower_mark_eV": -8.0, "upper_mark_eV": -1.4}}, "shares_within_0.3_eV_of_the_valence_band_top_percent": {"N 2p": 70, "C 2p": 21, "S 3p": 6, "H 1s": 1, "the rest": 2}, "shares_within_0.3_eV_of_the_conduction_band_bottom_percent": {"O 2p": 41, "C 2p": 29, "N 2p": 26, "the rest": 3}, "shares_of_the_highest_filled_state_percent": {"N 2p": 73, "C 2p": 19, "S 3p": 6, "H 1s": 1, "the rest": 1}, "shares_of_the_lowest_empty_state_percent": {"O 2p": 40, "C 2p": 32, "N 2p": 25, "the rest": 3}}, "ground_state": {"method": "r²SCAN+rVV10", "program": "our DFT code", "energy_above_hull_meV_per_atom": 354, "magnetic_order": "none"}, "notes_on_the_results": {"notes": ["The remaining notes are on the crystal's structure and ground state.", "Its volume ends 5% smaller than in the measured structure from which it began. The calculation leaves out thermal and zero-point expansion.", "In our tests on crystals of molecules, so narrow a gap in r²SCAN+rVV10 was typically 25 to 40% narrower than HSE06's, which may itself be too narrow."]}, "run_times": {"this_property": ["Our DFT code, r²SCAN+rVV10 single point with density of states (48 atoms, 75 k-points, 528-point k-mesh for the density of states): 2.0 min on 16 vCPUs (Intel Xeon)."]}}